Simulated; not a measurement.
{"formula": "Y2Cu12Al5", "space_group": "R-3m", "property": "plasma frequency and Fermi velocity", "method": {"name": "r²SCAN", "program": "The DFT code and BoltzTraP2 26.3.1", "known_error": "In our tests on 28 metals, its plasma frequencies missed the measured ones by 13% in the median and were mostly too high, most of all in the magnets Fe and FeSn, at 1.7 and 2.6 times the measured."}, "notes": ["BoltzTraP2 interpolated the bands from 4879 irreducible k-points. The sums over the Fermi surface are at 300 K, without spin–orbit coupling. The plasma frequency is Drude's, unscreened. All electrons are taken to have one mean free path λ, which isn't calculated. Correlations that make electrons heavier are left out."], "structure": {"cell": {"a": 8.603, "c": 12.672}, "sites": [["Y", "6c", 0, 0, 0.3483], ["Cu", "18f", 0.294, 0, 0], ["Cu", "18h", 0.1665, 0.8335, 0.1808], ["Al", "6c", 0, 0, 0.099], ["Al", "9d", 0.5, 0, 0.5]], "relaxed_in": "r²SCAN", "starting_structure": "a calculated one from the Alexandria database"}, "values": {"plasma_frequency_eV": 4.15, "rms_fermi_velocity_1e5_m_per_s": 4.53, "resistivity_times_mean_free_path_1e-16_ohm_m2": 14.3, "lowest_plasma_frequency_eV": 3.84, "highest_plasma_frequency_eV": 4.3, "resistivity_times_mean_free_path_along_best_axis_1e-16_ohm_m2": 13.5, "resistivity_times_mean_free_path_along_worst_axis_1e-16_ohm_m2": 16.1}, "ground_state": {"method": "r²SCAN", "program": "dft", "energy_above_hull_meV_per_atom": 49, "magnetic_order": "none"}, "notes_on_the_results": {"notes": ["The plasma frequency is 4.30 eV in the ab plane and 3.84 along c, with a root mean square of 4.15. On their own k-mesh, these sums have 0.46 states per eV and atom at the Fermi level.", "The resistivity times λ is 13.5 × 10⁻¹⁶ Ω m² in the ab plane and 16.1 along c, with a harmonic mean of 14.3."]}, "run_times": {"this_property": ["r²SCAN single point with band energies, 23 runs (19 atoms, 175 k-points): from 13 s (bands at 44 k-points) to 1.8 min (bands at 542 k-points) on 16 vCPUs, summing to 25 min.", "BoltzTraP2, band interpolation and Boltzmann transport, 5 runs (19 atoms): from 4 s (7 bands, 44 irreducible k-points) to 24 s (8 bands, 1,794 irreducible k-points) on 4 vCPUs (AMD EPYC), summing to 45 s.", "BoltzTraP2, band interpolation and Boltzmann transport (19 atoms, 8 bands, 4,879 irreducible k-points): 1.8 min on 32 vCPUs (AMD EPYC).", "Together these used 7.7 vCPU-hours."]}}